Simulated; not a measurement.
{"formula": "CsAcSnSe3", "space_group": "P2_1/m", "property": "electric field gradients and quadrupole couplings", "method": {"name": "r²SCAN+rVV10", "program": "dft", "known_error": "In our tests on 74 crystals, 83 quadrupole couplings of various elements lay typically 10% from the measured ones, and within 25% four times in five, though small ones can be far off."}, "notes": ["The gradients are for atoms at rest. Vzz is the tensor's principal value of largest size. A coupling is the size of eQVzz/h, for the isotope's tabulated quadrupole moment Q (Stone, IAEA, INDC(NDS)-0833, 2021). A site's number counts its element's sites in the structure's order.", "Spin–orbit coupling is left out, which can move the gradients at and beside Sn. In our tests it moved some heavy elements' by next to nothing, and Bi's in Bi₂Se₃ by over half.", "We haven't compared a gradient at Ac with measurement, so the known error doesn't cover it.", "The remaining notes are on the crystal's structure and ground state.", "The gap in r²SCAN+rVV10 is typically 20 to 30% too narrow, by our tests."], "caution": "Some of these results are doubtful; see the notes after them.", "values": {"sites": {"Cs": {"Vzz_1e21_V_per_m2": -5.07, "asymmetry": 0.31, "Vzz_axis": "at 48° to its shortest bond (to Se)", "isotope": "133Cs", "quadrupole_coupling_size_MHz": 0.42, "highest_NQR_line_MHz": 0.089}, "Ac": {"Vzz_1e21_V_per_m2": 12.4, "asymmetry": 0.74}, "Sn": {"Vzz_1e21_V_per_m2": -12.3, "asymmetry": 0.09}, "Se1": {"Vzz_1e21_V_per_m2": 24.0, "asymmetry": 0.13}, "Se2": {"Vzz_1e21_V_per_m2": 2.14, "asymmetry": 0.11}, "Se3": {"Vzz_1e21_V_per_m2": 18.8, "asymmetry": 0.99}}}, "structure": {"cell": {"a": 9.237, "b": 4.385, "c": 11.969, "beta": 106.84}, "sites": [["Cs", "2e", 0.2528, 0.25, 0.2874], ["Ac", "2e", 0.6565, 0.25, 0.1519], ["Sn", "2e", 0.1304, 0.25, 0.5605], ["Se", "2e", 0.0911, 0.25, 0.77], ["Se", "2e", 0.5858, 0.25, 0.8856], ["Se", "2e", 0.673, 0.25, 0.418]], "relaxed_in": "r²SCAN+rVV10", "starting_structure": "a calculated one from the Alexandria database"}, "ground_state": {"method": "r²SCAN+rVV10", "program": "dft", "energy_above_hull_meV_per_atom": 42, "magnetic_order": "none"}, "notes_on_the_results": {"notes": ["Where the asymmetry is near 1, Vzz's sign and axis say little."]}, "run_times": {"this_property": ["r²SCAN+rVV10 single point with electric field gradients (12 atoms, 96 k-points): 27 s on 16 vCPUs (Intel Xeon)."]}}